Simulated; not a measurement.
{"formula": "Fr2Te2Se3", "space_group": "C2/m", "property": "optical response and colour of a metal", "method": {"name": "r²SCAN+rVV10", "program": "dft", "known_error": "In our tests on 21 metals, its reflectance near 633 nm missed the measured one by 4 percentage points in the median, but by 19 to 28 in copper, TiN and AuAl₂, and in an earlier test by 38 in VN."}, "notes": ["The spectrum is that of independent particles, without local fields or spin–orbit coupling. The free electrons' damping isn't calculated, but taken as 0.1 eV. The transitions between bands are smeared by 0.1 eV, and their lifetimes, which would smooth peaks and dips, are left out.", "A reflectance is a flat surface's at normal incidence, and the colour is that of its mirror reflection in daylight. They and ε are means over polarisations. The film is free-standing and has that mean ε, and the sunlight is AM1.5G. The sphere is far smaller than the wavelength, and a value for a range is a mean over photon energy. The dip is the lowest clear local minimum from 390 to 750 nm, and its place is only rough.", "The remaining notes are on the crystal's structure and ground state.", "Nearly all the compounds of Fr from which the hull is built are copies of like elements' compounds, so a missing competing phase is likelier than usual."], "caution": "Some of these results are doubtful; see the notes after them.", "structure": {"cell": {"a": 13.769, "b": 5.459, "c": 7.334, "beta": 73.4}, "sites": [["Fr", "4i", 0.3962, 0, 0.7806], ["Te", "4i", 0.146, 0, 0.6472], ["Se", "2a", 0, 0, 0], ["Se", "4i", 0.3114, 0, 0.3129]], "relaxed_in": "r²SCAN+rVV10", "starting_structure": "a guess, made by putting other elements into another crystal's structure, with its cell estimated from like compounds, by learned potentials and a fit to DFT's volumes"}, "values": {"unscreened_plasma_energy_of_free_electrons_eV": null, "polarisation_of_plasmon_and_onset": "none, as they are those of the mean ε", "lowest_plasmon_eV": null, "interband_onset_eV": null, "reflectance_percent": {"450 nm": 30, "550 nm": 36, "633 nm": 46, "650 nm": 48}, "permittivity_at_633_nm": {"ε1": -2.0, "ε2": 8.4}, "dip_in_reflectance": {"wavelength_nm": 460, "reflectance_percent": 30}, "interband_ε2": {"0.5 eV": 47, "0.75 eV": 18, "1 eV": 13, "1.25 eV": 13, "1.5 eV": 19, "2 eV": 8.0, "3 eV": 6.1, "5 eV": 2.3}, "plasmonic_quality_−ε1/ε2_at_633_nm": 0.24, "colour_CIELAB": {"L*": 68, "a*": 6, "b*": 10, "C*": 12}, "sunlight_absorbed_by_an_opaque_piece_percent": 56, "daylight_through_a_10_nm_film_percent": 50, "width_of_hyperbolic_range_eV": 0.93, "absorption_of_a_small_sphere_in_water_um2_per_um3": {"400 to 700 nm": 18, "700 to 1350 nm": 3.6}, "mean_interband_ε2_from_800_to_2500_nm": 19}, "ground_state": {"method": "r²SCAN+rVV10", "program": "dft", "energy_above_hull_meV_per_atom": 45, "magnetic_order": "none"}, "notes_on_the_results": {"notes": ["In this method it is a semimetal, whose few free carriers depend on how the Fermi level is smeared. Their plasma energy comes out about 1.2 eV (2.0 along b, 0.5 at 52° from c and 0.1 at 36° from a), which is too rough to count as a value, and the plasmon gets none either.", "Up to 8 eV, the mean ε₂ of the transitions between bands has local peaks of 20 at 1.4 eV, 6.8 at 3.2 eV and 5.3 at 4.0 eV. It is already over 1 at 0.3 eV, the lowest energy that is looked at, so no onset is given.", "At 633 nm, by axis, ε is −5.5 + 21i at 52° from c, −5.1 + 3.5i along b and 4.5 + 0.24i at 35° from a. Depending on the polarisation, the reflectance runs from 13 to 66%, a contrast of 53 points.", "Between 0.5 and 5 eV, a small sphere of it in water absorbs with its most prominent peak at 4.72 eV, where its cross-section for each volume is 115 μm² per μm³ and ε is −3.1 + 2.0i for the polarisation that absorbs most. The sphere's plasmon needs ε₁ near −3.5 and a small ε₂.", "From 0.55 eV to 1.48 eV the crystal is hyperbolic: ε₁ is negative for one polarisation and positive for another, and in both larger in size than ε₂. The loss matters least at 0.72 eV, where ε is −64 + 29i along b and 4.4 + 0.25i at 32° from a. Its lower end is set by the negative ε₁, and just beyond it ε is −106 + 107i along b. Its upper end is set by the positive ε₁, and just beyond it ε is 4.2 + 5.3i at 13° from a. The next widest such range is from 4.20 to 5.07 eV.", "The remaining notes are on the crystal's structure and ground state.", "The crystal's relaxation moved far from the starting structure.", "The ground state's bands, in r²SCAN+rVV10, touch or overlap only slightly, and that functional can close a real gap."]}, "run_times": {"this_property": ["r²SCAN+rVV10 single point with independent-particle optics (7 atoms, 240 k-points, 70 empty bands, k·p interpolation between the k-points): 32 min on 16 vCPUs (Intel Xeon)."]}}